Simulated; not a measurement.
{"formula": "Y3Sb", "space_group": "P4_2/n", "property": "magnetic ground state among collinear orders", "method": {"name": "r²SCAN+rVV10", "program": "dft", "known_error": "On metals with no moment on V to Ni or in an f shell in our tests, it told rightly whether a magnet has a net moment or is an antiferromagnet in 4 of 7, gave moments to 7 of 18 that have no magnetic order, and made weak magnets' moments several times too large. Its competing phases and elements may have used one too. Put on one zero, their energies agreed within 0.13 meV per atom in nine of ten, but about one magnetic run in fifty ended in another state."}, "notes": ["The moments are spins alone, and a site's is that within a sphere whose radius is about 0.4 of its atom's shortest bond.", "A label such as Y1 counts that element's sites, in the structure's order.", "The values with spin–orbit coupling rest on a further run, with no atom moved and the spins started along c. All the others leave it out."], "caution": "Some of these results are doubtful; see the notes after them.", "structure": {"origin_choice": 2, "cell": {"a": 12.384, "c": 6.192}, "sites": [["Y", "8g", 0.0368, 0.5777, 0.23], ["Y", "8g", 0.1074, 0.2176, 0.0367], ["Y", "8g", 0.1404, 0.6674, 0.7139], ["Sb", "8g", 0.05, 0.2063, 0.5425]], "relaxed_in": "r²SCAN+rVV10", "starting_structure": "a calculated one from the Materials Project"}, "values": {"magnetic_order": "antiferromagnetic", "kind_of_order_is_decided_in_this_method": false, "net_moment_μB_per_formula_unit": 0.0, "site_moments_μB": {"Y1": [0.2, -0.2, 0.1, -0.1], "Y2": [0.15, -0.15, 0.06, -0.06], "Y3": [0.21, -0.21, 0.15, -0.15]}, "with_spin_orbit": {"sizes_of_spin_moments_μB": {"Y": {"from": 0.06, "to": 0.21}}}, "without_it_on_the_same_k_points": {"sizes_of_spin_moments_μB": {"Y": {"from": 0.06, "to": 0.21}}}, "list_of_orders": [{"order": "parallel spins (0.2 μB on only 1/3 of the Y)", "energy_meV_per_magnetic_atom": 0}, {"order": "spins opposed in all of the Y3–Y3 pairs at 3.43 Å, all of the Y1–Y3 pairs at 3.44 Å, none at 3.65 Å, none at 3.80 Å and all of the Y1–Y1 pairs at 3.90 Å (0.2 μB on only 1/3 of the Y)", "energy_meV_per_magnetic_atom": 1.1}, {"order": "spins opposed in none of the Y3–Y3 pairs at 3.43 Å, half of the Y1–Y3 pairs at 3.44 Å, half of the Y1–Y2 pairs at 3.52 Å, half of the Y1–Y3 pairs at 3.65 Å, none at 3.80 Å and all of the Y1–Y1 pairs at 3.90 Å (0.2 μB on only 1/3 of the Y)", "energy_meV_per_magnetic_atom": 2.0}]}, "ground_state": {"method": "r²SCAN+rVV10", "program": "dft", "energy_above_hull_meV_per_atom": 11}, "notes_on_the_results": {"notes": ["By their coarse meshes of k-points, the list's energies can be several meV off.", "The magnetic order is undecided, since the lowest states are too close to rank with confidence. One of them has a net moment of 0.9 μB per formula unit, and the values are for another. Spins are parallel out to 3.44 Å, and opposed in all of the Y1–Y2 pairs at 3.51 Å and in none of the Y1–Y1 pairs at 3.56 Å. DFT often gives a metal weak moments that the real one lacks, so this one's may not be real.", "This is the lowest state found from 31 collinear starts. The list's distances and energies, per magnetic atom, are from rougher runs with fewer k-points, on the structure relaxed from parallel spins. The order that ends lowest has none of Y3–Y3 at 3.43 Å, none of Y1–Y3 at 3.44 Å, all of Y1–Y2 at 3.52 Å, all of Y1–Y3 at 3.65 Å, none at 3.80 Å and all of Y1–Y1 at 3.90 Å opposed. With the two compared states relaxed and with the full k-points, this state lies 1.0 meV per magnetic atom below parallel spins. The list leaves out further states, from +2.2 up. The atoms that count as magnetic here are 2/3 of the Y.", "In its magnetic order, a distortion shifts atoms by up to 0.02 Å, which is averaged out in the structure that is given."]}}